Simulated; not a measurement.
{"step": "AlH(CH3)2* → AlH(CH3)* + CH3*", "covered_by": "Al*, 4 in the cell, or 3.9 a nm²", "face": "IrAl(110)", "about": "Part of a network of reactions for the thermal atomic layer deposition of IrAl on itself. The slab was cut from the crystal at rev-vdW-DF2's lattice (a = 3.006 Å), and is 6.5 Å thick, with its lowest 50% of atoms held and Al and Ir outermost. In rev-vdW-DF2 it had the lowest surface energy, by only 1 to 3%, of 8 endings of 5 low-index faces that aren't polar, each in its smallest cell, at chemical potentials midway between those of the film's equilibria with its two neighbouring solids. In rev-vdW-DF2's tests of this slab with Cl, CO and an adatom, a finer k-mesh than the energies' moved an energy of adsorption by up to 0.04 eV (2.2%), a wider cell (where the site was the same) by 0.02 eV (1.0%), and more held layers by 0.08 eV (4.1%), where the percentages are of those energies' mean size.", "method": "Plane-wave PAW DFT in our DFT code. rev-vdW-DF2 made the structures and vibrations, from starts that learned potentials proposed, and r²SCAN+rVV10, optB88-vdW and RPBE are single points on those structures. optB88-vdW is close kin to rev-vdW-DF2, so their agreement shows little. RPBE has no dispersion, so it binds large fragments too weakly, to the slab and to each other. A star marks what is adsorbed. Energies are electronic, with no zero-point energy unless they say so. PET-MAD ran with D3 dispersion. The slab is Al32Ir32, with its lowest 32 atoms held, in a cell of 1.02 nm² by 25 Å, with a dipole correction. Its k-mesh is 2×2 shifted for structures and 3×3 for energies, which are extrapolated from a Gaussian smearing of 0.2 eV. Each energy had a search for lower electronic states. rev-vdW-DF2's also tested for a magnet, and the other methods have spin only where it found one. In a bond or a structure the slab's atoms are marked (s) and the layer's (l), and z is from the slab's highest atom under the layer alone. Atoms count as bonded within 1.22 times the sum of their covalent radii plus 0.1 Å, and hollows of different stacking aren't told apart. Wavenumbers are with the slab held still, so by the reduced mass the stretch of a bond to one of its atoms is too low, by up to about half where that atom is much the lighter. The layer is held still too, so the stretch of a heavy atom's bond to one of its light atoms can be several times too low. The layer serves as the surface. Its atoms stay near their places in the lowest arrangement found in which all touch the slab, and none of the slab's moves by over about 1.8 Å. Each energy is taken against that layer alone. Whatever the equation names is added to the whole layer. Whether such a layer would form, or last at a process's temperature, isn't tested here. Each reactant and product is at its lowest found, in a cell of its own with the whole layer.", "the_layer_alone_in_rev-vdW-DF2": {"copies_by_their_bonds": {"Al to 2 Al and 2 Ir": 4}}, "search": "The learned potential PET-MAD began 18 scans and 40 guesses with the bonds half made, and refined the lowest. DFT tried 2 of its lowest paths, and a lower one may exist. Moves between sites are taken to be faster than the step.", "known_errors": ["Against 15 barriers of small molecules on Ru, Rh, Ir and NiAl, derived from measurements (three are those of functionals that match molecular beams, one of them RPBE), the mean absolute error was 0.41 eV (46% of the mean size) in rev-vdW-DF2, 0.50 (55%) in r²SCAN+rVV10, 0.35 (39%) in optB88-vdW and 0.16 (18%) in RPBE. On average rev-vdW-DF2 put the 7 from the gas 0.56 eV (77%) too low, the 5 splittings on the surface 0.29 eV (31%) too low and the 3 recombinations 0.28 eV (22%) too high. In rev-vdW-DF2, 29 differences between them of over 0.2 eV (0.87 on average) were 58% off, and 86% had the right sign. So rev-vdW-DF2 missed our pass mark (0.2 eV and 25%, with differences under 50% off and 85% right in sign). RPBE met it. Trends between faces are barely tested. No measured case had a halogen, a precursor or a large ligand, or was on Mo or a silicide.", "In all 26 whole reactions that were checked against tabulated enthalpies (of metal halides, carbonyls and RuO₄), all four methods put the way from the gaseous precursor to the film too far uphill, by a mean 1.6 to 1.9 eV a molecule (47% to 57% of the mean size). Their spread doesn't show this error, and how it's shared among the steps is unknown.", "That check is of clean faces. Among spectators only two values were checked, water's binding among O on Ru and CO's barrier to burning among O on Rh (with 0.44 of a layer, against the measured 0.5), and the mean absolute error was 0.18 eV (20% of the mean size) in rev-vdW-DF2, 0.33 (37%) in r²SCAN+rVV10, 0.18 (21%) in optB88-vdW and 0.27 (30%) in RPBE. These are too few for a pass.", "A lower arrangement may exist. A fragment that is no step's reactant has seldom had such a start.", "Of 161 random states and tops on covered faces, a search twice as long from another seed found one lower by over 0.1 eV for 29 (18%), by 1.12 eV at most, and only a higher one for 25. It found one for 1 of the 2 that had none.", "In 14 random cases with no spin in the narrower cells, VASP's r²SCAN+rVV10 gave the saddles' heights over their two ends within 0.008 eV of this program's on average (1.0% of their mean size), and 0.04 eV at worst."], "outcome": "The top is a saddle that was converged on DFT's forces, with a negative curvature along its mode. DFT relaxations from its two sides gave the structures before and after it. Those could stop at 0.05 eV/Å, so either may be a shelf and no true minimum. The saddle's mode hardly changes the reacting Al–C distance, so it's mainly another motion, such as a turn, a slide or an approach to the slab.", "top_above_the_reactants_eV": {"covered": {"rev-vdW-DF2": 0.66, "r²SCAN+rVV10": 0.57, "optB88-vdW": 0.75, "RPBE": 0.81, "range": "0.24 eV, 34% of their mean size (0.18 eV without RPBE)"}, "clean": {"rev-vdW-DF2": 0.36, "r²SCAN+rVV10": 0.28, "optB88-vdW": 0.42, "RPBE": 0.5}}, "top_above_the_free_molecule_eV": {"covered": {"rev-vdW-DF2": -1.12, "r²SCAN+rVV10": -1.48, "optB88-vdW": -1.1, "RPBE": -0.67, "range": "0.81 eV, 74% of their mean size (0.38 eV without RPBE)", "signs": "agree"}, "clean": {"rev-vdW-DF2": -2.49, "r²SCAN+rVV10": -2.95, "optB88-vdW": -2.36, "RPBE": -1.63}}, "top_above_the_products_eV": {"covered": {"rev-vdW-DF2": 1.87, "r²SCAN+rVV10": 1.94, "optB88-vdW": 1.86, "RPBE": 1.78, "range": "0.16 eV, 9% of their mean size (0.08 eV without RPBE)"}, "clean": {"rev-vdW-DF2": 0.71, "r²SCAN+rVV10": 0.71, "optB88-vdW": 0.68, "RPBE": 0.83}}, "reaction_energy_eV": {"covered": {"rev-vdW-DF2": -1.2, "r²SCAN+rVV10": -1.37, "optB88-vdW": -1.11, "RPBE": -0.97, "range": "0.40 eV, 34% of their mean size (0.26 eV without RPBE)", "signs": "agree"}, "clean": {"rev-vdW-DF2": -0.35, "r²SCAN+rVV10": -0.43, "optB88-vdW": -0.26, "RPBE": -0.32}}, "rise_of_the_top_from_the_clean_face_eV": {"rev-vdW-DF2": 1.37, "r²SCAN+rVV10": 1.47, "optB88-vdW": 1.26, "RPBE": 0.96, "range": "0.51 eV, 40% of their mean size (0.21 eV without RPBE)", "signs": "agree"}, "rates": {"about": "By transition-state theory, at kT/h over the highest in free energy of the top and the two sides, with no tunnelling, diffusion or count of equivalent paths. Where two fragments meet, a constant is per site, and is to be multiplied by both coverages. The adsorbate's atoms vibrate harmonically on a rigid slab, with imaginary modes and those under 50 cm⁻¹ raised to that, which understates the entropy of what is loosely bound. They leave out the layer's own vibrations and the entropy of its arrangements.", "°C": [200, 300, 400], "forward": {"rev-vdW-DF2_zero_point_change_to_the_top_eV": -0.03, "rev-vdW-DF2_prefactor_over_the_top_at_300_°C_per_s": "2.0e+12", "log10_rate_constant_per_s": {"rev-vdW-DF2": [5.6, 6.8, 7.6], "r²SCAN+rVV10": [6.6, 7.6, 8.3], "optB88-vdW": [4.7, 6.0, 7.0], "RPBE": [4.1, 5.5, 6.5], "range": [2.5, 2.1, 1.8], "range_without_RPBE": [1.9, 1.6, 1.3]}}, "backward": {"rev-vdW-DF2_zero_point_change_to_the_top_eV": -0.04, "rev-vdW-DF2_prefactor_over_the_top_at_300_°C_per_s": "1.9e+12", "log10_rate_constant_per_s": {"rev-vdW-DF2": [-7.2, -3.8, -1.4], "r²SCAN+rVV10": [-7.9, -4.4, -1.9], "optB88-vdW": [-7.1, -3.7, -1.3], "RPBE": [-6.2, -3.0, -0.7], "range": [1.7, 1.4, 1.2], "range_without_RPBE": [0.8, 0.7, 0.6]}}, "from_the_gas": {"about": "Of an ideal gas that is trapped at every collision, and then either leaves or takes this step, on 15 sites a nm².", "collisions_per_site_and_s_at_10_Pa": [11000.0, 9600.0, 8900.0], "log10_chance_per_collision": {"rev-vdW-DF2": [0.0, 0.0, 0.0], "r²SCAN+rVV10": [0.0, 0.0, 0.0], "optB88-vdW": [0.0, 0.0, 0.0], "RPBE": [0.0, -0.1, -0.3], "range": [0.0, 0.1, 0.3], "range_without_RPBE": [0.0, 0.0, 0.0]}}}, "in_rev-vdW-DF2": {"apart": {"AlH(CH3)2*": "Al to 2 Al; H to 1 Al", "AlH(CH3)*": "Al to 4 Al and 2 Ir; H to 1 Al", "CH3*": "C to 1 Al"}, "along_the_path": {"before": {"eV_against_the_top_on_the_structures_mesh": -0.65, "parting_Al1–C6_Å": 1.98, "bonded": "Al to 2 Al; H to 1 Al"}, "top": {"eV_against_the_top_on_the_structures_mesh": 0.0, "parting_Al1–C6_Å": 2.07, "bonded": "Al to 2 Al; H to 1 Al"}, "after": {"eV_against_the_top_on_the_structures_mesh": -1.41, "parting_Al1–C6_Å": 3.79, "bonded": "Al to 4 Al and 2 Ir; C to 1 Al; H to 1 Al"}}, "at_the_top": {"bonds_to_the_slab_Å": {"Al1–Al(l)": [2.55, 2.67], "H10–Al(l)": [1.73]}, "own_bonds_Å": {"Al1–C2": 1.96, "Al1–C6": 2.07, "Al1–H10": 1.85}, "bader_charge_e": "not given, as its basins were doubtful", "work_function_eV": {"the_layer_alone": 4.16, "with_it": 3.87}, "wavenumbers_cm-1": "123i 46 79 91 107 113 127 181 219 478 491 533 569 634 650 705 926 1163 1179 1301 1378 1384 1394 1401 2866 2920 2930 2991 3000 3011", "structure_Å": "Al1 0.00 0.00 3.21; C2 -1.38 -1.24 3.84; H3 -1.48 -1.21 4.94; H4 -1.11 -2.28 3.57; H5 -2.36 -1.02 3.39; C6 1.79 -0.11 4.24; H7 1.69 0.69 4.99; H8 1.81 -1.08 4.74; H9 2.81 0.06 3.83; H10 -0.78 1.67 3.37; Al(l) 2.01 -0.13 1.64; Al(l) -0.95 1.96 1.68"}}, "doubts": ["Some of these results are doubtful; see the notes after them."], "notes_on_the_results": {"doubts": ["On PET-MAD 92 of 112 starts of AlH(CH3)2* broke up, so it may split as it lands. Its state is only the lowest that stayed whole.", "AlH(CH3)2* on the clean face is 0.72 eV higher in rev-vdW-DF2 in the lowest pose found with no bond past the usual limit.", "On PET-MAD 61 of 112 starts of AlH(CH3)2* on the clean face broke up, so it may split as it lands. Its state is only the lowest that stayed whole.", "In rev-vdW-DF2 1 of 3 starts of AlH(CH3)* didn't stay as they were. The lowest of those became Al(CH3)* + H*, 0.74 eV below the given state, which may be short-lived.", "AlH(CH3)* on the clean face is 0.80 eV higher in rev-vdW-DF2 in the lowest pose found with no bond past the usual limit."]}, "run_times": ["a search for a fragment's layers with the learned potential PET-MAD (84 atoms): 885 s on 16 vCPUs (AMD EPYC).", "anneals by molecular dynamics, and relaxations with a learned potential, and not DFT (68 atoms): 103 s on one shared H100.", "relaxations with a learned potential, and not DFT (68 atoms): 1 s on one shared H100.", "rev-vdW-DF2 relaxation of a slab in our DFT code, 5 runs (68 atoms): 38 to 119 s each on 16 vCPUs (AMD EPYC, Intel Xeon).", "rev-vdW-DF2 single point on a slab in our DFT code, with a search for lower electronic states, 4 runs (68 to 78 atoms): 30 to 237 s each on 16 vCPUs (AMD EPYC, Intel Xeon).", "a search for a fragment's poses with the learned potential PET-MAD (78 atoms): 1,108 s on 16 vCPUs (Intel Xeon).", "a search for a step's saddles with the learned potential PET-MAD (78 atoms): 1,159 s on 16 vCPUs (Intel Xeon).", "rev-vdW-DF2 search for a saddle and its ends in our DFT code, with the learned potential PET-MAD choosing the steps (78 atoms): 824 s on 16 vCPUs (Intel Xeon).", "r²SCAN+rVV10 single point on a slab in our DFT code, with a search for lower electronic states, 2 runs (68 to 78 atoms): 124 to 176 s each on 16 vCPUs (AMD EPYC, Intel Xeon).", "optB88-vdW single point on a slab in our DFT code, with a search for lower electronic states, 2 runs (68 to 78 atoms): 45 to 75 s each on 16 vCPUs (AMD EPYC, Intel Xeon).", "RPBE single point on a slab in our DFT code, with a search for lower electronic states, 2 runs (68 to 78 atoms): 22 to 29 s each on 16 vCPUs (AMD EPYC).", "rev-vdW-DF2 force constants of an adsorbate by finite differences in our DFT code, 2 runs (78 atoms): 553 to 832 s each on 16 vCPUs (AMD EPYC, Intel Xeon)."]}